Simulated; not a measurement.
{"formula": "Cd4SeS3", "space_group": "R3m", "property": "point defect", "of": {"defect": "Se vacancy"}, "method": {"name": "DD-RSH-CAM supercell at one k-point, with the atoms held where r²SCAN+rVV10 left them after a search in PBEsol, and corrected for its size", "program": "VASP 6.6.1, with our DFT code for the band gap and the permittivities, and pydefect 0.10.1 for the correction", "known_error": "Seven anion vacancies' levels were 0.2 eV from measured ones on average."}, "notes": ["Charges from +2 to 0 were calculated, in a supercell of 56 atoms whose images lie 11.1 Å apart. There, at one mean-value k-point, away from Γ, VASP relaxed seven defect structures with PBEsol, and then, with r²SCAN+rVV10, the best at each charge that the defect held. A relaxation stops, often at its first step in the second functional, once it is predicted to gain under 4 meV more in the first or 8 meV in the second, and that gain is counted. One that runs out of steps may have up to 50 meV left. The size correction (after Kumagai and Oba) uses a static permittivity of 9.2.", "The remaining notes are on the crystal's structure and ground state.", "The gap in r²SCAN+rVV10 is typically 20 to 30% too narrow, by our tests."], "caution": "Some of these results are doubtful; see the notes after them.", "structure": {"cell": {"a": 4.179, "c": 40.993}, "sites": [["Cd", "3a", 0, 0, 0], ["Cd", "3a", 0, 0, 0.2447], ["Cd", "3a", 0, 0, 0.4964], ["Cd", "3a", 0, 0, 0.7481], ["Se", "3a", 0, 0, 0.3091], ["S", "3a", 0, 0, 0.0617], ["S", "3a", 0, 0, 0.5582], ["S", "3a", 0, 0, 0.8099]], "relaxed_in": "r²SCAN+rVV10", "starting_structure": "a calculated one from the Alexandria database"}, "values": {"host_band_gap_eV": 2.22, "stable_charges": [2, 0], "further_charges_may_be_stable": true, "transition_levels": [{"charges": "+2/0", "above_valence_band_eV": 1.26, "below_conduction_band_eV": 0.97}]}, "ground_state": {"method": "r²SCAN+rVV10", "program": "our DFT code", "energy_above_hull_meV_per_atom": 7, "magnetic_order": "none"}, "notes_on_the_results": {"notes": ["VASP then ran DD-RSH-CAM on three of the defect's structures and on the perfect cell, with the atoms held. Those are the states that were stable in r²SCAN or might become so, and the hybrid hasn't tested any other charge. The valence-band top is the perfect cell's highest level, moved by r²SCAN's step from its k-point to the true top, and the gap of 2.2 eV is DD-RSH-CAM's by our DFT code. DD-RSH-CAM's share of exact exchange falls from 100% at short range to 17% at long range, which is the inverse of the crystal's electronic permittivity, and is half way between at 0.4 Å.", "As the Fermi level rises through the gap, the defect's charge goes from +2 to 0. (+2/0) lies 1.26 eV above the valence-band top and 0.97 eV below the conduction-band bottom. It takes more than one electron at once (negative U), and there the charge +1 lies 0.43 eV higher. No negative state was found to be stable in the gap.", "Counting from the valence-band top, the study from r²SCAN+rVV10's energies, in HSE06's gap of 1.7 eV, has (+2/0) at 0.67 eV. That puts (+2/0) 1.04 eV below HSE06's conduction-band bottom.", "At a charge of +2, its 4 nearest Cd (at first 2.61 to 2.64 Å away) move about 0.55 Å outwards. At a charge of 0, its 4 nearest Cd (at first 2.61 to 2.64 Å away) move by up to 0.5 Å outwards and 0.7 Å inwards.", "No run was made at a negative charge, since the search stops where PBEsol shows no level of the defect's own for more electrons, so such a state isn't ruled out.", "The remaining notes are on the crystal's structure and ground state.", "Another structure of this formula, one from Alexandria in space group Pmn2_1, lies 5 meV per atom below the crystal."]}, "run_times": {"this_property": ["Our DFT code, r²SCAN DFPT permittivity and Born charges with their ground state (8 atoms, 128 k-points, 432-point k-mesh for the density and further k-points of its own for the field's response): 58 s on 16 vCPUs (AMD EPYC).", "Our DFT code, RPA@r²SCAN dielectric matrix at one q-point with its ground state (8 atoms, 4 k-points, 862 empty bands, 150 eV screening cutoff): 16 s on 16 vCPUs (AMD EPYC).", "Our DFT code, DD-RSH-CAM single point (8 atoms, 100 k-points): 56 s on 16 vCPUs (AMD EPYC).", "Our DFT code, r²SCAN single point, 2 runs (8 atoms): 6 s (64 k-points) and 13 s (196 k-points) on 4 vCPUs (AMD EPYC).", "Our DFT code, r²SCAN single point with band energies, 3 runs (8 atoms): from 8 s (64 k-points, bands at 7 k-points) to 15 s (64 k-points, bands at 41 k-points) on 4 vCPUs (AMD EPYC), summing to 33 s.", "Our DFT code, HSE06 single point (8 atoms, 100 k-points): 40 s on 16 vCPUs (AMD EPYC).", "Our DFT code, r²SCAN DFPT Γ-point phonons, permittivity and Born charges with their ground state (8 atoms, 128 k-points, 432-point k-mesh for the density and further k-points of its own for the field's response): 83 s on 16 vCPUs (AMD EPYC).", "pydefect, finite-size charge corrections, 8 runs: 2 to 3 s each on 4 vCPUs, summing to 19 s.", "Its runs, timed or not, include those on the perfect crystal, and the semilocal search for the defect's structures."]}}